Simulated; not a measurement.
{"material": "amorphous SiO₂/largely crystalline HfO₂ with an oxide layer of 50% Li and 50% Ta", "family": "dipole layers between amorphous silica and largely crystalline hafnia", "design": {"dopant": "Li", "codopant": "Ta", "share": 50}, "added_cations_1e14_per_cm2": {"Li": 3.63, "Ta": 3.63}, "method": "Learned potentials made this structure. NEP89 quenched the two films, and PET-MAD relaxed them, and then, with every mass set to 25 u, melted the middle of the stack at 5000 K, held it at 3200 K for 4.5 ps, cooled it to 1400 K in 9 ps and then to 100 K, and relaxed it. r²SCAN at 500 eV (PAW, Γ point, dipole correction) then relaxed it for up to 12 steps, towards 0.12 eV/Å. Atoms tagged 0 stayed where the potentials put them, and those tagged 2 moved as one body. The undoped stacks' and crystalline oxides' values were calculated beforehand in the DFT code, with the same PAW files. A threshold shift is the vacuum step of a blank, which is the same stack with a layer of HfO₂, less this stack's.", "check_against_measurements": "This method missed its check: for six elements, differences between mean shifts were 0.32 V off, where 0.25 was allowed and predicting no change gives 0.44. That supports a large change's direction, and not its size. The other quantities are unchecked. No measured shift was compared for Li.", "limits": "There is no silicon channel, gate metal or fixed charge, and the layer was put at the interface by hand. The potentials have no explicit long-range electrostatics. PET-MAD's energies favour large dipoles more than r²SCAN's do, so it probably exaggerates differences between layers. The slab's free faces can set its gap. The melt's height is fixed by an assumed volume for each oxide, which the added thickness mostly repeats.", "note": "This is one small glass. Its step scatters from glass to glass by 0.6 to 1.2 V, depending on the layer, so only the mean of many is a prediction. A state's shares are as the DFT code divides it among the atoms, and another division would give other shares.", "zero_of_the_shifts": "The blank only adds HfO₂ to HfO₂, which should shift nothing, yet its vacuum step lies 0.26 ± 0.05 V from that of the stack with no layer, for an unknown cause. So the zero of these shifts is unsure by about that much, and those from the blank were mostly more negative than the measured ones.", "threshold_shift_of_all_cells_V": {"mean": -0.584, "standard_error": 0.069, "cells": 128, "mean_from_the_stack_with_no_layer": -0.319}, "r2SCAN": {"vacuum_step_hafnia_less_silica_eV": -0.054, "slab_gap_eV": 4.005, "highest_filled_state_shares": {"Si": 0.0, "O": 0.95, "Hf": 0.05, "Li": 0.0, "Ta": 0.0}, "lowest_empty_state_shares": {"Si": 0.01, "O": 0.36, "Hf": 0.12, "Li": 0.0, "Ta": 0.51}, "threshold_shift_V": -1.364, "largest_force_left_eV_per_angstrom": 0.101, "dopants": {"Li": {"effective_coordination_number": 2.86, "oxygen_bond_angstrom": 1.939, "share_of_its_oxygens_on_Si": 0.67, "share_of_its_oxygens_on_Hf": 0.42}, "Ta": {"effective_coordination_number": 5.37, "oxygen_bond_angstrom": 1.965, "share_of_its_oxygens_on_Si": 0.42, "share_of_its_oxygens_on_Hf": 0.67}}, "Si_O_Si_bridges": 41, "oxygens_on_one_Si": 14, "O_O_bonds": 0}, "structure_from_the_learned_potentials": {"cell_angstrom": [10.5, 10.5, 29.0], "elements": "Si O O Si Si Si Si O O Si Si O Si O O O O O O Si O O Si O O O O Si O Si O Si O O O O O O Si O O O Si O Si O Si Si O Si O Si Si O O Si O O O O O O O Si O Si O O O O O O O O O Hf Hf Hf O O O Hf O Hf O Hf O Hf Hf Hf O O O Hf O O Hf Hf O O Hf Hf O O O Hf O O Hf O O Hf O O O O O Hf Hf O O Hf O O Hf O O Hf Hf O O O O O O O O O O O Hf O O O O O O Li O Li O O O Li O Ta O O Li Ta O O Ta Ta", "tags": "00011000001101010111011001100101111101110100111110001101111001001010101012121222221222212211211211212121112211121121212211221222211121121121112211111111111111111111", "positions_angstrom": [[0.76, 0.581, 6.128], [4.452, 4.374, 8.294], [8.65, 3.185, 7.018], [4.444, 4.324, 13.398], [9.547, 5.248, 10.582], [4.683, 7.5, 6.828], [5.706, 1.906, 6.221], [0.191, 9.733, 6.835], [2.17, 0.05, 5.476], [8.631, 1.666, 6.428], [5.997, 8.576, 10.254], [4.548, 7.866, 10.609], [9.533, 9.768, 7.978], [8.335, 9.035, 17.163], [4.379, 6.017, 6.215], [0.086, 4.618, 11.594], [1.183, 1.844, 7.054], [1.515, 1.04, 10.722], [8.594, 6.879, 15.507], [7.292, 4.512, 12.397], [5.341, 3.475, 5.956], [5.744, 9.905, 9.31], [9.309, 7.9, 16.555], [3.704, 10.429, 7.731], [3.813, 7.754, 8.184], [0.859, 5.38, 15.074], [9.952, 6.879, 10.555], [9.352, 4.511, 7.621], [2.787, 3.875, 6.318], [9.389, 2.21, 13.033], [4.206, 8.718, 5.838], [7.701, 5.554, 15.233], [10.116, 10.121, 9.481], [7.467, 5.582, 13.614], [8.174, 3.17, 12.469], [4.951, 0.326, 14.368], [7.197, 1.58, 5.678], [6.748, 8.69, 11.657], [3.294, 4.2, 9.47], [4.448, 2.968, 14.32], [8.646, 0.603, 7.671], [5.69, 4.165, 12.305], [1.56, 3.396, 7.265], [2.054, 3.38, 8.81], [3.346, 7.315, 9.69], [10.128, 3.972, 17.578], [0.738, 7.672, 11.32], [2.939, 1.727, 11.091], [1.925, 7.903, 10.221], [7.62, 7.162, 7.976], [9.89, 1.242, 5.435], [4.726, 0.668, 8.761], [3.795, 1.465, 14.158], [3.36, 3.299, 10.822], [8.622, 8.436, 7.974], [0.161, 0.136, 10.937], [6.956, 7.346, 9.485], [4.036, 1.075, 10.115], [2.836, 4.457, 13.02], [9.582, 4.357, 9.217], [0.354, 4.46, 6.986], [0.332, 9.202, 11.743], [4.675, 0.869, 5.501], [4.265, 4.461, 6.67], [9.718, 1.1, 11.866], [3.661, 10.243, 6.106], [3.08, 5.725, 9.923], [8.454, 5.859, 7.392], [1.072, 6.795, 12.666], [5.608, 1.663, 7.838], [7.985, 5.324, 11.131], [6.298, 7.531, 7.09], [2.617, 4.846, 19.137], [6.642, 1.56, 23.562], [10.357, 8.447, 19.842], [5.204, 1.559, 22.037], [6.036, 1.491, 17.883], [10.459, 5.054, 22.032], [6.316, 10.308, 21.75], [9.087, 5.053, 23.501], [3.79, 6.814, 21.557], [10.454, 1.558, 22.034], [7.035, 1.455, 16.139], [5.202, 8.56, 22.042], [3.788, 10.312, 21.554], [7.789, 10.307, 23.135], [9.048, 3.298, 21.549], [3.507, 6.72, 19.421], [7.792, 6.806, 23.135], [7.793, 3.303, 23.133], [5.248, 3.403, 18.09], [9.984, 7.023, 17.824], [3.831, 8.564, 23.514], [1.436, 4.929, 17.284], [7.384, 6.804, 18.097], [9.042, 6.808, 21.55], [3.724, 10.278, 19.293], [9.113, 10.234, 19.444], [1.39, 8.559, 23.562], [3.948, 1.335, 17.622], [2.539, 6.808, 23.139], [9.275, 3.477, 19.359], [6.325, 3.307, 21.741], [2.262, 1.262, 19.358], [7.267, 0.207, 18.862], [3.479, 2.938, 19.13], [1.076, 3.306, 21.742], [6.648, 5.054, 23.562], [1.695, 1.126, 17.215], [8.48, 4.158, 15.467], [3.23, 5.243, 16.227], [2.541, 3.306, 23.136], [2.018, 6.856, 17.88], [10.283, 5.168, 19.951], [1.068, 6.808, 21.749], [5.025, 8.577, 19.841], [1.066, 10.309, 21.748], [8.859, 6.685, 19.524], [2.537, 10.31, 23.138], [9.083, 8.558, 23.505], [7.758, 4.861, 19.548], [6.605, 8.636, 18.389], [3.832, 1.559, 23.511], [3.797, 3.305, 21.553], [6.18, 5.166, 18.313], [6.317, 6.809, 21.751], [1.396, 5.056, 23.562], [10.453, 8.559, 22.034], [5.208, 5.056, 22.038], [2.151, 3.071, 17.454], [6.314, 5.469, 16.094], [4.958, 1.438, 19.886], [9.039, 10.309, 21.548], [5.223, 9.891, 17.553], [7.906, 2.693, 18.008], [6.643, 8.558, 23.565], [2.718, 0.893, 15.266], [8.717, 1.556, 14.344], [1.39, 1.562, 23.563], [9.865, 1.592, 19.893], [4.101, 9.63, 15.858], [0.273, 8.475, 16.134], [3.836, 5.057, 23.507], [9.082, 1.553, 23.508], [5.544, 8.248, 15.374], [3.105, 7.905, 15.377], [0.262, 10.291, 18.171], [5.998, 8.233, 13.358], [4.816, 6.833, 17.781], [8.032, 7.405, 11.146], [0.19, 3.094, 13.532], [7.89, 8.5, 19.902], [10.384, 1.616, 16.423], [6.893, 0.767, 14.46], [2.564, 9.674, 17.391], [8.746, 2.438, 16.221], [5.04, 5.362, 19.922], [3.188, 1.424, 12.649], [1.309, 7.491, 14.883], [1.041, 4.838, 13.313], [4.729, 5.792, 14.005], [2.447, 8.584, 19.611], [4.448, 6.55, 15.757], [1.041, 8.495, 18.212]]}, "structure_after_r2SCAN": {"cell_angstrom": [10.5, 10.5, 29.0], "elements": "Si O O Si Si Si Si O O Si Si O Si O O O O O O Si O O Si O O O O Si O Si O Si O O O O O O Si O O O Si O Si O Si Si O Si O Si Si O O Si O O O O O O O Si O Si O O O O O O O O O Hf Hf Hf O O O Hf O Hf O Hf O Hf Hf Hf O O O Hf O O Hf Hf O O Hf Hf O O O Hf O O Hf O O Hf O O O O O Hf Hf O O Hf O O Hf O O Hf Hf O O O O O O O O O O O Hf O O O O O O Li O Li O O O Li O Ta O O Li Ta O O Ta Ta", "tags": "00011000001101010111011001100101111101110100111110001101111001001010101012121222221222212211211211212121112211121121212211221222211121121121112211111111111111111111", "positions_angstrom": [[0.76, 0.581, 6.128], [4.452, 4.374, 8.294], [8.65, 3.185, 7.018], [4.683, 4.385, 13.293], [9.667, 5.318, 10.531], [4.683, 7.5, 6.828], [5.706, 1.906, 6.221], [0.191, 9.733, 6.835], [2.17, 0.05, 5.476], [8.631, 1.666, 6.428], [6.038, 8.588, 10.232], [4.614, 7.84, 10.607], [9.533, 9.768, 7.978], [8.812, 9.05, 17.01], [4.379, 6.017, 6.215], [0.248, 4.722, 11.506], [1.183, 1.844, 7.054], [1.628, 1.014, 10.673], [8.992, 6.94, 15.306], [7.481, 4.575, 12.294], [5.341, 3.475, 5.956], [5.74, 9.887, 9.268], [9.762, 7.917, 16.365], [3.704, 10.429, 7.731], [3.813, 7.754, 8.184], [1.17, 5.407, 14.964], [10.05, 6.954, 10.477], [9.352, 4.511, 7.621], [2.787, 3.875, 6.318], [9.636, 2.307, 12.899], [4.206, 8.718, 5.838], [8.07, 5.622, 15.069], [10.171, 10.126, 9.441], [7.728, 5.664, 13.473], [8.397, 3.258, 12.374], [5.269, 0.397, 14.207], [7.197, 1.58, 5.678], [6.854, 8.761, 11.585], [3.291, 4.217, 9.464], [4.678, 3.01, 14.179], [8.646, 0.603, 7.671], [5.895, 4.196, 12.171], [1.56, 3.396, 7.265], [2.054, 3.38, 8.81], [3.392, 7.327, 9.696], [10.463, 3.98, 17.348], [0.819, 7.737, 11.27], [3.014, 1.738, 11.082], [2.001, 7.995, 10.178], [7.62, 7.162, 7.976], [9.89, 1.242, 5.435], [4.726, 0.668, 8.761], [4.064, 1.495, 14.054], [3.389, 3.312, 10.799], [8.622, 8.436, 7.974], [0.247, 0.16, 10.874], [6.967, 7.339, 9.474], [4.128, 1.107, 10.125], [3.095, 4.584, 12.909], [9.582, 4.357, 9.217], [0.354, 4.46, 6.986], [0.386, 9.248, 11.709], [4.675, 0.869, 5.501], [4.265, 4.461, 6.67], [9.821, 1.186, 11.717], [3.661, 10.243, 6.106], [3.062, 5.745, 9.903], [8.454, 5.859, 7.392], [1.229, 6.873, 12.592], [5.608, 1.663, 7.838], [8.102, 5.407, 11.026], [6.298, 7.531, 7.09], [3.065, 4.875, 19.006], [7.144, 1.572, 23.366], [10.818, 8.439, 19.647], [5.705, 1.571, 21.841], [6.442, 1.538, 17.723], [10.961, 5.066, 21.836], [6.818, 10.32, 21.554], [9.588, 5.065, 23.305], [4.292, 6.826, 21.361], [10.956, 1.57, 21.838], [7.414, 1.572, 15.987], [5.703, 8.572, 21.846], [4.29, 10.324, 21.358], [8.291, 10.319, 22.938], [9.55, 3.311, 21.353], [3.963, 6.735, 19.267], [8.294, 6.818, 22.939], [8.294, 3.316, 22.936], [5.624, 3.445, 17.911], [10.427, 7.009, 17.615], [4.332, 8.576, 23.318], [1.816, 4.958, 17.195], [7.81, 6.831, 17.933], [9.544, 6.821, 21.354], [4.174, 10.289, 19.138], [9.562, 10.256, 19.248], [1.892, 8.571, 23.366], [4.347, 1.361, 17.443], [3.041, 6.821, 22.943], [9.698, 3.499, 19.19], [6.827, 3.319, 21.545], [2.723, 1.264, 19.234], [7.741, 0.246, 18.642], [3.908, 2.965, 18.991], [1.577, 3.318, 21.546], [7.149, 5.067, 23.366], [2.085, 1.154, 17.097], [8.872, 4.234, 15.251], [3.564, 5.264, 16.075], [3.043, 3.318, 22.94], [2.46, 6.866, 17.745], [10.769, 5.174, 19.713], [1.57, 6.82, 21.552], [5.499, 8.586, 19.658], [1.568, 10.322, 21.552], [9.308, 6.709, 19.337], [3.039, 10.322, 22.942], [9.584, 8.57, 23.309], [8.21, 4.91, 19.421], [7.064, 8.676, 18.212], [4.334, 1.571, 23.315], [4.299, 3.317, 21.357], [6.649, 5.158, 18.152], [6.819, 6.821, 21.555], [1.897, 5.068, 23.366], [10.955, 8.571, 21.838], [5.71, 5.068, 21.842], [2.495, 3.098, 17.385], [6.704, 5.515, 15.946], [5.428, 1.456, 19.698], [9.54, 10.321, 21.352], [5.66, 9.934, 17.403], [8.264, 2.799, 17.869], [7.144, 8.57, 23.369], [3.036, 0.91, 15.176], [9.067, 1.632, 14.229], [1.891, 1.574, 23.367], [10.315, 1.617, 19.678], [4.503, 9.682, 15.738], [0.719, 8.503, 15.952], [4.337, 5.069, 23.311], [9.584, 1.565, 23.311], [5.926, 8.292, 15.267], [3.492, 7.952, 15.241], [0.713, 10.299, 18.008], [6.311, 8.408, 13.349], [5.227, 6.82, 17.617], [8.117, 7.457, 11.104], [0.491, 3.133, 13.334], [8.353, 8.53, 19.721], [10.754, 1.635, 16.288], [7.219, 0.936, 14.308], [3.003, 9.693, 17.254], [9.158, 2.541, 16.095], [5.516, 5.382, 19.741], [3.327, 1.413, 12.612], [1.708, 7.554, 14.686], [1.289, 4.912, 13.207], [5.057, 5.825, 13.894], [2.904, 8.602, 19.453], [4.796, 6.582, 15.645], [1.498, 8.504, 18.038]]}, "run_times": ["melt and quench of 2 cells with the learned potential PET-MAD, 64 runs (164 atoms): 1,994 to 6,087 s each on 4 vCPUs (AMD EPYC, Intel Xeon).", "r²SCAN relaxation, 128 runs (164 atoms): 133 to 857 s each on 16 vCPUs (AMD EPYC, Intel Xeon).", "HSE06 single point, 4 runs (164 atoms): 592 to 781 s each on 16 vCPUs (AMD EPYC, Intel Xeon)."]}